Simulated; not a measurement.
{"formula": "RbCu2BrCl2", "space_group": "P2_1/m", "property": "spin–orbit splittings at the band edges", "method": {"name": "r²SCAN with spin–orbit coupling", "program": "dft", "known_error": "In our tests on 11 semiconductors with no atom heavier than tellurium, r²SCAN's split-off energies were typically 5% under the measured ones (in Carrier and Wei, arXiv:cond-mat/0403409), while its gaps are usually too narrow, and its spin splittings have had only one test against measurement (Sakano et al., arXiv:1205.3005)."}, "notes": ["The bands, and so the gap, were made self-consistent with spin–orbit coupling, with no atom moved.", "The crystal has an inversion, which with time reversal keeps every level twofold, so no band's spins are split.", "The remaining notes are on the crystal's structure and ground state.", "r²SCAN binds monovalent Cu in halides too weakly against divalent Cu and the metal, by 0.3 to 0.5 eV for each Cu atom in our tests against measurement. So it makes the real CuCl, CuBr and CuI unstable, and halides with less Cu too stable.", "r²SCAN+rVV10 puts Cu's and Ag's filled d levels too high, so such a compound's gap is typically 1 to 2 eV too narrow, and can close."], "structure": {"cell": {"a": 7.499, "b": 5.275, "c": 7.751, "beta": 109.52}, "sites": [["Rb", "2e", 0.1629, 0.25, 0.3292], ["Cu", "4f", 0.3859, 0.4978, 0.8353], ["Br", "2e", 0.689, 0.25, 0.9145], ["Cl", "2e", 0.112, 0.25, 0.7417], ["Cl", "2e", 0.6202, 0.25, 0.4096]], "relaxed_in": "r²SCAN+rVV10", "starting_structure": "a calculated one, made by putting other elements into a structure from the Materials Project or the Crystallography Open Database and relaxing it with the learned potential PET-OMat"}, "values": {"r²SCAN_gap_without_the_coupling_eV": 2.05, "r²SCAN_gap_with_the_coupling_eV": 2.02, "valence_top_at": "Γ", "conduction_bottom_at": "Γ", "valence_spin_splitting_meV": 0, "valence_spin_splitting_coefficient_α_eV_Å": 0, "conduction_spin_splitting_meV": 0, "conduction_spin_splitting_coefficient_α_eV_Å": 0}, "ground_state": {"method": "r²SCAN+rVV10", "program": "dft", "energy_above_hull_meV_per_atom": 19, "magnetic_order": "none"}, "notes_on_the_results": {"notes": ["Without the coupling, neither edge is a threefold level that lies clear of the other bands, so no split-off energy is given."]}, "run_times": {"this_property": ["r²SCAN single point, 2 runs (12 atoms): 13 s (36 k-points) and 49 s (144 k-points) on 4 vCPUs (Intel Xeon).", "r²SCAN single point with band energies (12 atoms, 36 k-points, bands at 99 k-points): 16 s on 16 vCPUs (Intel Xeon).", "r²SCAN single point with band energies (12 atoms, 36 k-points, bands at 20 k-points): 19 s on 4 vCPUs (Intel Xeon).", "r²SCAN+SOC single point with band energies (12 atoms, 36 k-points, with a search for the band edges over many further k-points): 14 s on 16 vCPUs (Intel Xeon).", "Together these used 13 vCPU-minutes."]}}